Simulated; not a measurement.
{"formula": "Pd4PtBi", "space_group": "C2/m", "property": "orbital make-up of the electronic states", "method": {"name": "r²SCAN, with Löwdin's projections of the states", "program": "our DFT code", "known_error": "In our tests on 61 crystals, our DFT code and VASP agreed within 0.05 eV on a centre and 1 point on a share nine times in ten, but another choice of orbitals often changes a share by 10 to 60% of itself, and typically moves a centre by 0.1 eV, or by 0.3 for an early metal's d and 0.7 for a metal's p."}, "notes": ["Our DFT code projects the states on free atoms' orbitals, made orthogonal by Löwdin's method, and our own script averages over energy, so counts and shares are approximate.", "A shell's centre is the mean energy of the middle 80% of its filled states, over all its element's atoms, and its marks are the means around their 10% and 90% points. Its count includes its share of the bonds, so a formally empty shell has one too.", "Energies are from the Fermi level, and states are counted down to −12 eV, or −17 for Bi 6s and Bi 6p. A shell may have gaps between its marks, so its centre is a mean and needn't be a level. Weight in a distant band can pull a mark far out, and the centre too.", "Densities of states are of both spins, and are converged to about 5%, except beside narrow peaks and in dips. Those at the Fermi level are averaged over about 0.1 eV, so beside a steep edge they take in its tail.", "The rest of the states lies in shells that aren't named, such as most elements' outer s, or in no orbital, as between the atoms. Most metals' empty p shells aren't projected on, so their neighbours' counts and shares take in part of that weight.", "These states are calculated without spin–orbit coupling, which would split Bi 6p and Pt 5d."], "values": {"filled_shells": {"Pd 4d": {"electrons_per_atom": 9.3, "centre_eV": -2.62, "lower_mark_eV": -4.6, "upper_mark_eV": -0.8}, "Pt 5d": {"electrons_per_atom": 9.1, "centre_eV": -2.72, "lower_mark_eV": -4.8, "upper_mark_eV": -0.6}, "Bi 6s": {"electrons_per_atom": 1.7, "centre_eV": -11.41, "lower_mark_eV": -12.5, "upper_mark_eV": -2.4}, "Bi 6p": {"electrons_per_atom": 2.9, "centre_eV": -4.72, "lower_mark_eV": -6.3, "upper_mark_eV": -1.7}}, "states_at_the_fermi_level_per_eV_per_atom": 0.52, "mean_states_per_eV_per_atom_in_ranges_from_the_fermi_level": {"−1.5 to 0 eV": 1.39, "−0.3 to 0 eV": 0.72, "0 to 0.3 eV": 0.5, "0 to 1.5 eV": 0.4}, "shares_at_the_fermi_level_percent": {"Pd 4d": 54, "Pt 5d": 23, "Bi 6p": 10, "Bi 6s": 2, "the rest": 11}, "states_at_the_fermi_level_per_eV_per_atom_of_its_element": {"Pd 4d": 0.43, "Pt 5d": 0.73, "Bi 6s": 0.052, "Bi 6p": 0.31}}, "structure": {"cell": {"a": 4.948, "b": 8.597, "c": 4.896, "beta": 108.59}, "sites": [["Pd", "4g", 0, 0.3288, 0], ["Pd", "4h", 0, 0.1647, 0.5], ["Pt", "2a", 0, 0, 0], ["Bi", "2d", 0, 0.5, 0.5]], "relaxed_in": "r²SCAN", "starting_structure": "a calculated one from the Alexandria database"}, "ground_state": {"method": "r²SCAN", "program": "our DFT code", "energy_above_hull_meV_per_atom": 13, "magnetic_order": "none"}, "notes_on_the_results": {"notes": ["Within 1.5 eV of the Fermi level the density of states, per eV and atom and averaged over about 0.1 eV, is highest (1.96) at −1.40 eV. Within 1.5 eV of the Fermi level it is lowest (0.29) at +1.45 eV."]}, "run_times": {"this_property": ["Our DFT code, r²SCAN single point with density of states (6 atoms, 648 k-points, 3,584-point k-mesh for the density of states): 31 s on 16 vCPUs (AMD EPYC)."]}}